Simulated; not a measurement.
{"formula": "RbBeF3", "space_group": "P2_12_12_1", "property": "dielectric response", "method": {"name": "r²SCAN perturbation theory, at 0 K", "program": "dft", "known_error": "In our tests against measurements, in r²SCAN, electronic permittivities of main-group and closed-shell compounds were typically 4% too high (65 crystals)."}, "notes": ["The indices and the reflectance, at normal incidence, hold well below the gap and above the vibrations, and the polarisability is by Clausius and Mossotti's relation. A single permittivity is a mean over directions, and the single index and the reflectance follow from the mean electronic permittivity. The principal indices are listed lowest first, and the birefringence is their spread.", "Tensors have x along a and y in the plane of a and b, and a Born tensor is that of the atom at its site's listed position, with a row for each direction of the field. An element's sites are numbered in the structure's order.", "The listed frequencies are harmonic, at Γ and transverse, with each degenerate set given once. Stability away from Γ wasn't calculated.", "The remaining notes are on the crystal's structure and ground state.", "The gap of a halide in r²SCAN is typically 25 to 35% too narrow, by our tests."], "caution": "Some of these results are doubtful; see the notes after them.", "values": {"static_permittivity": null, "electronic_permittivity": 1.85, "ionic_permittivity": null, "refractive_index": 1.36, "principal_refractive_indices": [1.356, 1.359, 1.361], "birefringence": 0.005, "reflectance_below_the_gap": 0.023, "electronic_polarisability_Å3_per_formula_unit": 4.25, "static_permittivity_tensor": null, "electronic_permittivity_tensor": [[1.85, 0, 0], [0, 1.85, 0], [0, 0, 1.84]], "born_charges_e": [{"site": "Rb", "mean": 1.2, "tensor": [[1.24, -0.01, -0.01], [-0.01, 1.21, -0.04], [-0.01, -0.05, 1.15]]}, {"site": "Be", "mean": 1.76, "tensor": [[1.77, 0, -0.04], [0.04, 1.78, -0.03], [0.06, -0.05, 1.71]]}, {"site": "F1", "mean": -0.97, "tensor": [[-1.22, 0.09, -0.31], [0.09, -0.75, 0.07], [-0.28, 0.05, -0.95]]}, {"site": "F2", "mean": -0.99, "tensor": [[-0.89, 0.05, -0.05], [0.05, -1.03, 0.14], [-0.07, 0.16, -1.06]]}, {"site": "F3", "mean": -0.99, "tensor": [[-0.91, -0.08, -0.01], [-0.09, -1.21, -0.1], [-0.03, -0.1, -0.85]]}], "infrared_active_frequencies_cm-1": [20, 34, 43, 53, 70, 76, 82, 87, 96, 103, 113, 116, 123, 130, 131, 165, 194, 194, 208, 210, 272, 287, 294, 294, 311, 395, 396, 422, 423, 430, 460, 604, 605, 624, 730, 732, 801, 853, 870, 931, 940, 944], "permittivity_that_each_adds": null, "other_optical_frequencies_cm-1": [31, 38, 67, 94, 111, 124, 155, 266, 282, 310, 429, 456, 624, 851, 922], "highest_polar_longitudinal_frequency_cm-1": 1016}, "measured": ["Measured on RbBeF3 (phase not stated): refractive index 1.338 (at 589 nm)."], "structure": {"cell": {"a": 4.612, "b": 5.71, "c": 12.288}, "sites": [["Rb", "4a", 0.2285, 0.1934, 0.3577], ["Be", "4a", 0.1679, 0.7869, 0.57], ["F", "4a", 0.1705, 0.2761, 0.9593], ["F", "4a", 0.2312, 0.6016, 0.6546], ["F", "4a", 0.237, 0.0366, 0.6018]], "relaxed_in": "r²SCAN", "starting_structure": "a calculated one from the Materials Cloud three-dimensional crystals database, as copied in the data set Massive Atomic Diversity"}, "ground_state": {"method": "r²SCAN", "program": "dft", "energy_above_hull_meV_per_atom": 0, "magnetic_order": "none"}, "notes_on_the_results": {"notes": ["The static permittivity is too unsure to count as a result. A polar vibration, at 20 cm⁻¹, is too near zero to tell whether the crystal would distort, since for such a vibration a real frequency under 24 cm⁻¹ can't be told from an imaginary one. As calculated, the static permittivity would be 4.44 along a, 5.11 along b and 18.7 along c, with a mean of 9.43. The polar vibrations' mean frequency, weighted by what each adds and taken over inverse squares, is only roughly 25 cm⁻¹.", "The lowest optical vibration's kinetic energy is 51% Rb and 44% F, and the highest one's 82% Be and 18% F."]}, "run_times": {"this_property": ["r²SCAN DFPT Γ-point phonons, permittivity and Born charges with their ground state (20 atoms, 36 k-points, further k-points of its own for the field's response): 32 s on 16 vCPUs (AMD EPYC)."]}}